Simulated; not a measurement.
{"formula": "Ca3La2Ir2", "space_group": "C2/m", "property": "orbital make-up of the electronic states", "method": {"name": "r²SCAN, with Löwdin's projections of the states", "program": "our DFT code", "known_error": "In our tests on 61 crystals, our DFT code and VASP agreed within 0.05 eV on a centre and 1 point on a share nine times in ten, but another choice of orbitals often changes a share by 10 to 60% of itself, and typically moves a centre by 0.1 eV, or by 0.3 for an early metal's d and 0.7 for a metal's p."}, "notes": ["Our DFT code projects the states on free atoms' orbitals, made orthogonal by Löwdin's method, and our own script averages over energy, so counts and shares are approximate.", "A shell's centre is the mean energy of the middle 80% of its filled states, over all its element's atoms, and its marks are the means around their 10% and 90% points. Its count includes its share of the bonds, so a formally empty shell has one too.", "Energies are from the Fermi level, and states are counted down to −12 eV, or −17 for La 5d. A shell may have gaps between its marks, so its centre is a mean and needn't be a level. Weight in a distant band can pull a mark far out, and the centre too.", "Densities of states are of both spins, and are converged to about 5%, except beside narrow peaks and in dips. Those at the Fermi level are averaged over about 0.1 eV, so beside a steep edge they take in its tail.", "The rest of the states lies in shells that aren't named, such as most elements' outer s, or in no orbital, as between the atoms. Most metals' empty p shells aren't projected on, so their neighbours' counts and shares take in part of that weight.", "The empty d shell of Ca is projected on for the shares, and not for the counts.", "The d shells of Ca and La are wide enough to take in part of the neighbours' states, so their weight in the filled states and at the Fermi level can be too high.", "The f shell of La is empty in the free atom, so its count is mixed in from other states, and its weight in the filled states and at the Fermi level depends much on the projection.", "These states are calculated without spin–orbit coupling, which would split Ir 5d."], "values": {"filled_shells": {"La 5d": {"electrons_per_atom": 2.4, "centre_eV": -2.14, "lower_mark_eV": -3.5, "upper_mark_eV": -0.4}, "La 4f": {"electrons_per_atom": 0.2, "centre_eV": -2.24, "lower_mark_eV": -3.1, "upper_mark_eV": -0.7}, "Ir 5d": {"electrons_per_atom": 8.3, "centre_eV": -2.45, "lower_mark_eV": -3.1, "upper_mark_eV": -1.8}}, "states_at_the_fermi_level_per_eV_per_atom": 0.4, "mean_states_per_eV_per_atom_in_ranges_from_the_fermi_level": {"−1.5 to 0 eV": 0.52, "−0.3 to 0 eV": 0.46, "0 to 0.3 eV": 0.64, "0 to 1.5 eV": 1.03}, "shares_at_the_fermi_level_percent": {"La 5d": 36, "Ca 3d": 28, "Ir 5d": 9, "La 4f": 2, "the rest": 24}, "states_at_the_fermi_level_per_eV_per_atom_of_its_element": {"Ca 3d": 0.26, "La 5d": 0.51, "La 4f": 0.033, "Ir 5d": 0.12}}, "structure": {"cell": {"a": 13.001, "b": 4.053, "c": 8.581, "beta": 111.72}, "sites": [["Ca", "2a", 0, 0, 0], ["Ca", "4i", 0.1321, 0, 0.4235], ["La", "4i", 0.3267, 0, 0.1861], ["Ir", "4i", 0.313, 0, 0.803]], "relaxed_in": "r²SCAN", "starting_structure": "a calculated one from the Alexandria database"}, "ground_state": {"method": "r²SCAN", "program": "our DFT code", "energy_above_hull_meV_per_atom": 0, "magnetic_order": "none"}, "notes_on_the_results": {"notes": ["Within 1.5 eV of the Fermi level the density of states, per eV and atom and averaged over about 0.1 eV, is highest (1.37) at the upper end of that range. Within 1.5 eV of the Fermi level it is lowest (0.27) at the lower end of that range."]}, "run_times": {"this_property": ["Our DFT code, r²SCAN single point with density of states, 2 runs (7 atoms, 405 k-points, 2,601-point k-mesh for the density of states): 46 to 50 s each on 16 vCPUs (AMD EPYC).", "Of these, the runs added for the analysis of the shells (methods run: r²SCAN) used 12 vCPU-minutes.", "Of these, the runs added for the analysis of the Fermi level (methods run: r²SCAN) used 13 vCPU-minutes.", "A calculation may also rest on runs that weren't added for it."]}}